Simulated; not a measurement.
{"formula": "CeY2Pb7", "space_group": "Cmmm", "property": "magnetic ground state among collinear orders", "method": {"name": "r²SCAN", "program": "dft", "known_error": "On compounds of Ce, Yb and the actinides in our tests, it told rightly whether a magnet has a net moment or is an antiferromagnet in 29 of 41, and gave moments to 30 of 43 that have no magnetic order. Its competing phases and elements may have used any of our builds. Put on one zero, their energies agreed within 0.13 meV per atom in nine of ten, but about one magnetic run in fifty ended in another state."}, "notes": ["The moments are spins alone, and a site's is that within a sphere whose radius is about 0.4 of its atom's shortest bond.", "The values with spin–orbit coupling rest on a further run, with no atom moved and the spins started along c. All the others leave it out. A small change in Ce's spin doesn't show that the coupling matters little.", "The polarisation is averaged over about 0.1 eV.", "r²SCAN leaves the 4f electron of trivalent Ce at the Fermi level, which can make an insulator a metal. A partly filled 4f shell has several states in r²SCAN, and a calculation can end in one that is up to 0.1 eV per atom above the lowest.", "r²SCAN can give a metal moments that are too large, or that the real one lacks, and can choose the wrong order.", "The moment on Ce is the spin alone, without the orbital moment, which opposes the spin and is usually larger."], "caution": "Some of these results are doubtful; see the notes after them.", "structure": {"cell": {"a": 4.714, "b": 25.991, "c": 4.706}, "sites": [["Ce", "2a", 0, 0, 0], ["Y", "4i", 0, 0.1883, 0], ["Pb", "2c", 0.5, 0, 0.5], ["Pb", "4i", 0, 0.402, 0], ["Pb", "4j", 0, 0.0992, 0.5], ["Pb", "4j", 0, 0.2923, 0.5]], "relaxed_in": "r²SCAN", "starting_structure": "a calculated one from the Open Quantum Materials Database"}, "values": {"magnetic_order": "ferromagnetic", "kind_of_order_is_decided_in_this_method": false, "net_moment_μB_per_formula_unit": 1.02, "magnetisation_T": 0.041, "site_moments_μB": {"Ce": 1.02}, "spin_polarisation_at_fermi_level_percent": 11, "with_spin_orbit": {"sizes_of_spin_moments_μB": {"Ce": 1.0}, "net_spin_moment_μB_per_formula_unit": 1.01}, "without_it_on_the_same_k_points": {"sizes_of_spin_moments_μB": {"Ce": 1.0}, "net_spin_moment_μB_per_formula_unit": 0.97}, "list_of_orders": [{"order": "spins opposed in half of the Ce–Ce pairs at 4.71 Å and half at 13.21 Å", "energy_meV_per_magnetic_atom": -6.8}, {"order": "spins opposed in half of the Ce–Ce pairs at 4.71 Å and all at 13.21 Å", "energy_meV_per_magnetic_atom": -6.3}, {"order": "spins opposed in none of the Ce–Ce pairs at 4.71 Å and all at 13.21 Å", "energy_meV_per_magnetic_atom": -5.1}, {"order": "spins opposed in half of the Ce–Ce pairs at 4.71 Å and none at 13.21 Å", "energy_meV_per_magnetic_atom": -4.9}, {"order": "spins opposed in all of the Ce–Ce pairs at 4.71 Å and half at 13.21 Å", "energy_meV_per_magnetic_atom": -2.0}, {"order": "parallel spins", "energy_meV_per_magnetic_atom": 0}]}, "ground_state": {"method": "r²SCAN", "program": "dft", "energy_above_hull_meV_per_atom": 0}, "notes_on_the_results": {"notes": ["By their coarse meshes of k-points, the list's energies can be several meV off.", "The magnetic order is undecided, since the lowest states are too close to rank with confidence. One of them has opposed spins and no net moment, and the values are for another.", "No state is clearly lower than this one, of those found from nine collinear starts. The list's distances and energies, per Ce, are from rougher runs with fewer k-points, on the structure relaxed from parallel spins. With the two compared states relaxed and with the full k-points, the best other state (spins opposed in half of the pairs at 4.71 Å and all at 13.21 Å) lies 0.2 meV per Ce lower. That is so slight that parallel spins are shown by convention. The list leaves out further states, from +0.9 up."]}}